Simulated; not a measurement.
{"series": "Ions by the loss of F from SiFₙ(NCO), in the gas", "what_changes": "the number of F ligands, n", "about": "These values are gathered from the members' own records, and the series may have further members that aren't given here. A pair of members is compared in the methods that have both. The methods disagree on it if two put it in opposite orders, each by more than any stated margin, and it's otherwise too close to tell if one is within that margin. Signs are counted likewise. A percentage is null where the mean size is within the margin. Agreement between methods doesn't show that they're right.", "quantities": [{"quantity": "the threshold at 0 K of dissociative attachment, with the electron on what is lost, in eV", "methods_and_checks": ["A threshold is the least energy that an electron has to bring for the parts at rest, with no barrier or resonance calculated, and a negative one means that the step gives out energy. Single points in PySCF, in a triple-zeta basis with diffuse functions (quadruple zeta for CCSD(T)), on ωB97X-D3(BJ) structures, with a shared spin–orbit shift and, unless the value is vertical, zero-point energy. A member may never have been made. Each ion has the lowest form that any start reached. Other isomers weren't searched for, and may lie lower. Thresholds of attachment aren't checked against measurements."], "members": [{"member": "e⁻ + SiF(NCO) → Si(NCO) + F⁻", "ωB97M-V": 3.06, "PBE0-D3(BJ)": 2.89, "r²SCAN-D4": 2.93, "B2GP-PLYP-D3(BJ)": 2.92, "CCSD(T)": 3.01}, {"member": "e⁻ + SiF2(NCO) → SiF(NCO) + F⁻", "ωB97M-V": 1.12, "PBE0-D3(BJ)": 1.44, "r²SCAN-D4": 1.63, "B2GP-PLYP-D3(BJ)": 1.31, "CCSD(T)": 1.31}, {"member": "e⁻ + SiF3(NCO) → SiF2(NCO) + F⁻", "ωB97M-V": 3.69, "PBE0-D3(BJ)": 3.51, "r²SCAN-D4": 3.54, "B2GP-PLYP-D3(BJ)": 3.59, "CCSD(T)": 3.73}], "agreement": {"margin": 0.05, "all methods": {"on_each_member's_sign": {"agree": 3, "disagree": 0}, "on_each_pair's_order": {"agree": 3, "disagree": 0}}, "PBE0-D3(BJ) against ωB97M-V": {"on_each_member's_sign": {"agree": 3, "disagree": 0}, "on_each_pair's_order": {"agree": 3, "disagree": 0}, "mean_difference": -0.01, "mean_absolute_difference_as_percent_of_the_mean_size": 8.5, "mean_absolute_difference_in_changes_between_members_as_percent_of_their_mean_size": 19.5}, "r²SCAN-D4 against ωB97M-V": {"on_each_member's_sign": {"agree": 3, "disagree": 0}, "on_each_pair's_order": {"agree": 3, "disagree": 0}, "mean_difference": 0.0767, "mean_absolute_difference_as_percent_of_the_mean_size": 10.0, "mean_absolute_difference_in_changes_between_members_as_percent_of_their_mean_size": 25.7}, "B2GP-PLYP-D3(BJ) against ωB97M-V": {"on_each_member's_sign": {"agree": 3, "disagree": 0}, "on_each_pair's_order": {"agree": 3, "disagree": 0}, "mean_difference": -0.0167, "mean_absolute_difference_as_percent_of_the_mean_size": 5.5, "mean_absolute_difference_in_changes_between_members_as_percent_of_their_mean_size": 12.8}, "CCSD(T) against ωB97M-V": {"on_each_member's_sign": {"agree": 3, "disagree": 0}, "on_each_pair's_order": {"agree": 3, "disagree": 0}, "mean_difference": 0.06, "mean_absolute_difference_as_percent_of_the_mean_size": 3.6, "mean_absolute_difference_in_changes_between_members_as_percent_of_their_mean_size": 9.3}}}, {"quantity": "the threshold at 0 K of dissociative ionisation, in eV", "methods_and_checks": ["A threshold is the least energy that an electron has to bring for the parts at rest, with no barrier or resonance calculated, and a negative one means that the step gives out energy. Single points in PySCF, in a triple-zeta basis with diffuse functions (quadruple zeta for CCSD(T)), on ωB97X-D3(BJ) structures, with a shared spin–orbit shift and, unless the value is vertical, zero-point energy. A member may never have been made. Each ion has the lowest form that any start reached. Other isomers weren't searched for, and may lie lower. The check that follows covers only the members that are marked as within it. On 16 measured thresholds of dissociative ionisation (of halomethanes, three hydrides and three carbonyls), ωB97M-V is off by a mean of 0.25 eV (2.1%), which passes the limit of 3% that was set beforehand, as do its trends."], "members": [{"member": "e⁻ + SiF(NCO) → Si(NCO)⁺ + F + 2 e⁻", "ωB97M-V": 13.12, "PBE0-D3(BJ)": 13.17, "r²SCAN-D4": 13.32, "B2GP-PLYP-D3(BJ)": 13.15, "CCSD(T)": 13.25}, {"member": "e⁻ + SiF2(NCO) → SiF(NCO)⁺ + F + 2 e⁻", "ωB97M-V": 14.28, "PBE0-D3(BJ)": 14.32, "r²SCAN-D4": 14.44, "B2GP-PLYP-D3(BJ)": 14.36, "CCSD(T)": 14.48}, {"member": "e⁻ + SiF3(NCO) → SiF2(NCO)⁺ + F + 2 e⁻", "ωB97M-V": 15.16, "PBE0-D3(BJ)": 15.1, "r²SCAN-D4": 15.24, "B2GP-PLYP-D3(BJ)": 15.18, "CCSD(T)": 15.32}], "agreement": {"margin": 0.05, "all methods": {"on_each_member's_sign": {"agree": 3, "disagree": 0}, "on_each_pair's_order": {"agree": 3, "disagree": 0}}, "PBE0-D3(BJ) against ωB97M-V": {"on_each_member's_sign": {"agree": 3, "disagree": 0}, "on_each_pair's_order": {"agree": 3, "disagree": 0}, "mean_difference": 0.01, "mean_absolute_difference_as_percent_of_the_mean_size": 0.4, "mean_absolute_difference_in_changes_between_members_as_percent_of_their_mean_size": 5.4}, "r²SCAN-D4 against ωB97M-V": {"on_each_member's_sign": {"agree": 3, "disagree": 0}, "on_each_pair's_order": {"agree": 3, "disagree": 0}, "mean_difference": 0.147, "mean_absolute_difference_as_percent_of_the_mean_size": 1.0, "mean_absolute_difference_in_changes_between_members_as_percent_of_their_mean_size": 5.9}, "B2GP-PLYP-D3(BJ) against ωB97M-V": {"on_each_member's_sign": {"agree": 3, "disagree": 0}, "on_each_pair's_order": {"agree": 3, "disagree": 0}, "mean_difference": 0.0433, "mean_absolute_difference_as_percent_of_the_mean_size": 0.3, "mean_absolute_difference_in_changes_between_members_as_percent_of_their_mean_size": 2.9}, "CCSD(T) against ωB97M-V": {"on_each_member's_sign": {"agree": 3, "disagree": 0}, "on_each_pair's_order": {"agree": 3, "disagree": 0}, "mean_difference": 0.163, "mean_absolute_difference_as_percent_of_the_mean_size": 1.2, "mean_absolute_difference_in_changes_between_members_as_percent_of_their_mean_size": 3.4}}}, {"quantity": "the threshold at 0 K of dissociative attachment, with the electron on what remains, in eV", "methods_and_checks": ["A threshold is the least energy that an electron has to bring for the parts at rest, with no barrier or resonance calculated, and a negative one means that the step gives out energy. Single points in PySCF, in a triple-zeta basis with diffuse functions (quadruple zeta for CCSD(T)), on ωB97X-D3(BJ) structures, with a shared spin–orbit shift and, unless the value is vertical, zero-point energy. A member may never have been made. Each ion has the lowest form that any start reached. Other isomers weren't searched for, and may lie lower. Thresholds of attachment aren't checked against measurements."], "members": [{"member": "e⁻ + SiF(NCO) → Si(NCO)⁻ + F", "ωB97M-V": 5.24, "PBE0-D3(BJ)": 4.76, "r²SCAN-D4": 4.83, "B2GP-PLYP-D3(BJ)": 5.06, "CCSD(T)": 5.06}, {"member": "e⁻ + SiF2(NCO) → SiF(NCO)⁻ + F", "ωB97M-V": 3.78, "PBE0-D3(BJ)": 3.74, "r²SCAN-D4": 3.96, "B2GP-PLYP-D3(BJ)": 3.89, "CCSD(T)": 3.86}, {"member": "e⁻ + SiF3(NCO) → SiF2(NCO)⁻ + F", "ωB97M-V": 4.33, "PBE0-D3(BJ)": 4.28, "r²SCAN-D4": 4.5, "B2GP-PLYP-D3(BJ)": 4.44, "CCSD(T)": 4.46}], "agreement": {"margin": 0.05, "all methods": {"on_each_member's_sign": {"agree": 3, "disagree": 0}, "on_each_pair's_order": {"agree": 3, "disagree": 0}}, "PBE0-D3(BJ) against ωB97M-V": {"on_each_member's_sign": {"agree": 3, "disagree": 0}, "on_each_pair's_order": {"agree": 3, "disagree": 0}, "mean_difference": -0.19, "mean_absolute_difference_as_percent_of_the_mean_size": 4.3, "mean_absolute_difference_in_changes_between_members_as_percent_of_their_mean_size": 30.1}, "r²SCAN-D4 against ωB97M-V": {"on_each_member's_sign": {"agree": 3, "disagree": 0}, "on_each_pair's_order": {"agree": 3, "disagree": 0}, "mean_difference": -0.02, "mean_absolute_difference_as_percent_of_the_mean_size": 5.7, "mean_absolute_difference_in_changes_between_members_as_percent_of_their_mean_size": 40.4}, "B2GP-PLYP-D3(BJ) against ωB97M-V": {"on_each_member's_sign": {"agree": 3, "disagree": 0}, "on_each_pair's_order": {"agree": 3, "disagree": 0}, "mean_difference": 0.0133, "mean_absolute_difference_as_percent_of_the_mean_size": 3.0, "mean_absolute_difference_in_changes_between_members_as_percent_of_their_mean_size": 19.9}, "CCSD(T) against ωB97M-V": {"on_each_member's_sign": {"agree": 3, "disagree": 0}, "on_each_pair's_order": {"agree": 3, "disagree": 0}, "mean_difference": 0.01, "mean_absolute_difference_as_percent_of_the_mean_size": 2.9, "mean_absolute_difference_in_changes_between_members_as_percent_of_their_mean_size": 21.2}}}]}